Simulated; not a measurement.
{"formula": "K2TlFeF6", "space_group": "P2_1/c", "property": "orbital make-up of the electronic states", "method": {"name": "r²SCAN+U (U = 2.5 eV on Fe), with Löwdin's projections of the states", "program": "our DFT code", "known_error": "In our tests on eleven compounds of Cr to Ni, VASP's U, which acts on other orbitals than our DFT code's, gave the d states 1 to 9 points more of the valence edge, in one made the lowest empty state another band's, and moved the d states' centre up by up to 0.4 eV and the anion's p down by up to 0.6 in the five where those were compared, while another choice of orbitals often changes a share by 10 to 60% of itself."}, "notes": ["Our DFT code projects the states on free atoms' orbitals, made orthogonal by Löwdin's method, and our own script averages over energy, so counts and shares are approximate.", "A shell's centre is the mean energy of the middle 80% of its filled states, over all its element's atoms, and its marks are the means around their 10% and 90% points. Its count includes its share of the bonds, so a formally empty shell has one too.", "What a shell has below the lowest energy that is counted, as in the 2s bands of N, O and F, is left out, so its count can be short.", "Energies are from the valence-band top, and states are counted down to −12 eV, or −17 for K 3p and Tl 6s. A shell may have gaps between its marks, so its centre is a mean and needn't be a level. Weight in a distant band can pull a mark far out, and the centre too.", "The U lowers the filled states of the shell that it acts on and raises the empty ones, so these figures depend on its size.", "The shares of the highest filled and the lowest empty state are means over any states that are degenerate with them. Those within 0.3 eV can differ, since a flatter band nearby can outweigh that state.", "The rest of the states lies in shells that aren't named, such as most elements' outer s, or in no orbital, as between the atoms. Most metals' empty p shells aren't projected on, so their neighbours' counts and shares take in part of that weight.", "These states are calculated without spin–orbit coupling, which would split Tl 6p.", "The remaining notes are on the crystal's structure and ground state.", "In our tests on five chlorides and bromides, the gap in r²SCAN with a U was up to 1.5 eV too narrow. We have tested no fluoride, whose gap may be several eV too narrow.", "r²SCAN+U can choose the wrong magnetic order, or give one to a crystal that really has none."], "structure": {"cell": {"a": 6.127, "b": 6.475, "c": 10.716, "beta": 125.53}, "sites": [["K", "4e", 0.2621, 0.0523, 0.7446], ["Tl", "2a", 0, 0, 0], ["Fe", "2d", 0.5, 0, 0.5], ["F", "4e", 0.1843, 0.0632, 0.2953], ["F", "4e", 0.2829, 0.6639, 0.0417], ["F", "4e", 0.4259, 0.2445, 0.5773]], "relaxed_in": "r²SCAN+U (U = 2.5 eV on Fe)", "starting_structure": "a calculated one from the Alexandria database"}, "values": {"filled_shells": {"K 3p": {"electrons_per_atom": 6.0, "centre_eV": -11.15, "lower_mark_eV": -11.2, "upper_mark_eV": -11.1}, "Tl 6s": {"electrons_per_atom": 1.9, "centre_eV": -2.14, "lower_mark_eV": -4.8, "upper_mark_eV": -0.2}, "Tl 6p": {"electrons_per_atom": 0.4, "centre_eV": -3.2, "lower_mark_eV": -7.6, "upper_mark_eV": -1.8}, "Fe 3d": {"electrons_per_atom": 5.5, "centre_eV": -5.71, "lower_mark_eV": -6.8, "upper_mark_eV": -1.9}, "F 2p": {"electrons_per_atom": 5.7, "centre_eV": -2.72, "lower_mark_eV": -4.4, "upper_mark_eV": -1.7}}, "shares_within_0.3_eV_of_the_valence_band_top_percent": {"F 2p": 51, "Tl 6s": 37, "Fe 3d": 9, "Tl 6p": 1, "the rest": 2}, "shares_within_0.3_eV_of_the_conduction_band_bottom_percent": {"Fe 3d": 92, "F 2p": 7, "Tl 6p": 1, "the rest": 1}, "shares_of_the_highest_filled_state_percent": {"F 2p": 52, "Tl 6s": 37, "Fe 3d": 8, "the rest": 2}, "shares_of_the_lowest_empty_state_percent": {"Fe 3d": 91, "F 2p": 7, "Tl 6p": 1, "the rest": 1}}, "ground_state": {"method": "r²SCAN+U", "program": "our DFT code", "energy_above_hull_meV_per_atom": 19, "magnetic_order": "antiferromagnetic"}, "notes_on_the_results": {"notes": ["The highest energy at which K 3p holds most of the states is −11.08 eV, and the next band begins 1.95 eV above that."]}, "run_times": {"this_property": ["Our DFT code, r²SCAN+U single point with density of states (40 atoms, 36 k-points, 324-point k-mesh for the density of states, spin-polarised): 5.8 min on 16 vCPUs (Intel Xeon)."]}}